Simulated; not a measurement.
{"formula": "LiGdW2O8", "space_group": "P2/c", "property": "Mössbauer parameters", "of": {"nucleus": "155Gd"}, "method": {"name": "r²SCAN", "program": "dft", "known_error": "In our tests its isomer shifts missed 17 measured ones by 0.02 mm/s on average, of a range of 0.7."}, "notes": ["The parameters are for atoms at rest. Velocities are for the γ ray of 86.5 keV. The coupling is eQVzz, for the ground level's tabulated quadrupole moment Q of +1270 mb (Stone, IAEA, INDC(NDS)-0833, 2021).", "The isomer shift is against a source in SmPd₃, from the density at the nucleus by a straight line that is fitted to the measured shifts of 17 sites. Thirteen of those sites are in closely related silicides, and none is in an oxide. In our tests on three metals, Vzz was 0.4 to 1.6 times the measured one.", "Spin–orbit coupling is left out, which can move the gradients at and beside Gd and W. In our tests it moved some heavy elements' by next to nothing, and Bi's in Bi₂Se₃ by over half.", "The gradients are those of the magnetic state, whose order, uneven filling of the orbitals or slight distortion can give a site a gradient or an asymmetry that the structure's symmetry forbids.", "Where the asymmetry is near 1, the signs and Vzz's axis say little.", "The remaining notes are on the crystal's structure and ground state.", "In a wide-gap oxide of Ti, V, Nb, Ta, Mo or W, the gap in r²SCAN is typically 0 to 15% below the measured edge of absorption, by our tests.", "r²SCAN can choose the wrong magnetic order, or give one to a crystal that really has none."], "caution": "The crystal's structure or ground state is in some doubt; see the notes after the results.", "values": {"sites": {"Gd": {"isomer_shift_mm_per_s": 0.54, "quadrupole_coupling_mm_per_s": 6.16, "Vzz_1e21_V_per_m2": 14.0, "asymmetry": 0.87, "Vzz_axis": "along b"}}}, "structure": {"cell": {"a": 4.987, "b": 5.902, "c": 10.934, "beta": 112.89}, "sites": [["Li", "2e", 0, 0.2411, 0.25], ["Gd", "2f", 0.5, 0.6956, 0.25], ["W", "4g", 0.2662, 0.1794, 0.0199], ["O", "4g", 0.1413, 0.1085, 0.5936], ["O", "4g", 0.2233, 0.3654, 0.1386], ["O", "4g", 0.2909, 0.3699, 0.8981], ["O", "4g", 0.3578, 0.0803, 0.3858]], "relaxed_in": "r²SCAN", "starting_structure": "a calculated one from the Alexandria database"}, "ground_state": {"method": "r²SCAN", "program": "dft", "energy_above_hull_meV_per_atom": 0, "magnetic_order": "antiferromagnetic", "kind_of_order_is_decided_in_this_method": false}, "notes_on_the_results": {"notes": ["No hyperfine field is given, since in our tests at Eu and Gd its contact part was 3 to 8 times the whole measured field.", "The remaining notes are on the crystal's structure and ground state.", "The magnetic order is undecided, since the lowest states are too close to rank with confidence.", "The gap depends on the order: in r²SCAN and on the same k-points, another state, with a net moment of 7.0 μB per formula unit, has a gap that is 0.05 eV narrower."]}, "run_times": {"this_property": ["r²SCAN single point with electric field gradients (24 atoms, 140 k-points, spin-polarised): 2.3 min on 16 vCPUs (Intel Xeon)."]}}